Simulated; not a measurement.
{"material": "amorphous SiO₂/largely crystalline HfO₂ with an oxide layer of 75% Mg and 25% B", "family": "dipole layers between amorphous silica and largely crystalline hafnia", "design": {"dopant": "Mg", "codopant": "B", "share": 25}, "added_cations_1e14_per_cm2": {"B": 1.81, "Mg": 5.44}, "method": "Learned potentials made this structure. NEP89 quenched the two films, and PET-MAD relaxed them, and then, with every mass set to 25 u, melted the middle of the stack at 5000 K, held it at 3200 K for 4.5 ps, cooled it to 1400 K in 9 ps and then to 100 K, and relaxed it. r²SCAN at 500 eV (PAW, Γ point, dipole correction) then relaxed it for up to 12 steps, towards 0.12 eV/Å. Atoms tagged 0 stayed where the potentials put them, and those tagged 2 moved as one body. The undoped stacks' and crystalline oxides' values were calculated beforehand in the DFT code, with the same PAW files. A threshold shift is the vacuum step of a blank, which is the same stack with a layer of HfO₂, less this stack's.", "check_against_measurements": "This method missed its check: for six elements, differences between mean shifts were 0.32 V off, where 0.25 was allowed and predicting no change gives 0.44. That supports a large change's direction, and not its size. The other quantities are unchecked.", "limits": "There is no silicon channel, gate metal or fixed charge, and the layer was put at the interface by hand. The potentials have no explicit long-range electrostatics. PET-MAD's energies favour large dipoles more than r²SCAN's do, so it probably exaggerates differences between layers. The slab's free faces can set its gap. The melt's height is fixed by an assumed volume for each oxide, which the added thickness mostly repeats.", "note": "This is one small glass. Its step scatters from glass to glass by 0.6 to 1.2 V, depending on the layer, so only the mean of many is a prediction. A state's shares are as the DFT code divides it among the atoms, and another division would give other shares.", "zero_of_the_shifts": "The blank only adds HfO₂ to HfO₂, which should shift nothing, yet its vacuum step lies 0.26 ± 0.05 V from that of the stack with no layer, for an unknown cause. So the zero of these shifts is unsure by about that much, and those from the blank were mostly more negative than the measured ones. This layer's mean shift is negative from the blank and positive from the stack with no layer, so the calculation doesn't show which way it moves a threshold.", "threshold_shift_of_all_cells_V": {"mean": -0.248, "standard_error": 0.075, "cells": 127, "mean_from_the_stack_with_no_layer": 0.017}, "r2SCAN": {"vacuum_step_hafnia_less_silica_eV": -0.365, "slab_gap_eV": 4.035, "highest_filled_state_shares": {"O": 0.95, "Si": 0.0, "Hf": 0.05, "Mg": 0.0, "B": 0.0}, "lowest_empty_state_shares": {"O": 0.44, "Si": 0.01, "Hf": 0.51, "Mg": 0.03, "B": 0.01}, "threshold_shift_V": -1.475, "largest_force_left_eV_per_angstrom": 0.096, "dopants": {"B": {"effective_coordination_number": 2.95, "oxygen_bond_angstrom": 1.371, "share_of_its_oxygens_on_Si": 0.17, "share_of_its_oxygens_on_Hf": 0.67}, "Mg": {"effective_coordination_number": 3.87, "oxygen_bond_angstrom": 2.0, "share_of_its_oxygens_on_Si": 0.45, "share_of_its_oxygens_on_Hf": 0.7}}, "Si_O_Si_bridges": 42, "oxygens_on_one_Si": 12, "O_O_bonds": 0}, "structure_from_the_learned_potentials": {"cell_angstrom": [10.5, 10.5, 28.0], "elements": "O Si O Si O O Si Si O Si O Si O O O O Si O O O O Si Si O O O Si O O O O O Si O O O O Si O O O O Si O O Si Si Si O O O Si O O Si O O O O O O Si Si O O O O O Si Si Si Si O Hf O O Hf O O O Hf Hf O O O Hf O Hf O Hf O O Hf O O O O Hf O O O O O Hf Hf O O Hf Hf O O Hf Hf O Hf O O Hf O O O O O O O O Hf O Hf O Hf O O O O O O Hf O O O Hf Hf Hf O Mg Mg O O B O O O Mg B Mg O Mg Mg O O", "tags": "00111000011111000101011110011001010101110110101111110011011000000000001111222222211212111121222212111111212122222222212111122221112212121111211111111111111111111", "positions_angstrom": [[10.264, 2.8, 5.344], [2.263, 7.018, 6.889], [2.5, 4.224, 12.577], [7.148, 1.131, 12.305], [3.542, 7.072, 10.918], [3.798, 2.827, 8.134], [10.419, 5.594, 7.384], [8.931, 3.667, 5.853], [3.517, 6.931, 5.886], [2.362, 4.165, 14.208], [4.231, 0.986, 9.9], [3.872, 2.576, 9.739], [8.3, 4.209, 10.712], [5.171, 9.092, 10.476], [2.628, 7.058, 8.469], [5.298, 7.05, 7.71], [6.586, 6.3, 8.302], [7.599, 10.363, 13.205], [7.691, 7.498, 8.367], [8.777, 6.776, 10.73], [1.378, 5.684, 6.706], [1.553, 9.675, 12.567], [7.657, 9.184, 14.323], [9.327, 2.183, 9.748], [0.769, 10.26, 11.217], [4.754, 1.205, 6.192], [3.985, 2.627, 6.529], [6.696, 0.677, 10.783], [9.431, 5.487, 13.813], [5.816, 10.239, 8.163], [1.142, 0.468, 5.975], [3.628, 3.157, 14.634], [9.658, 3.0, 8.415], [2.254, 5.586, 14.86], [2.437, 2.69, 5.981], [2.345, 2.816, 10.314], [10.167, 6.987, 8.161], [7.573, 5.608, 11.004], [4.872, 3.497, 10.536], [4.193, 0.673, 15.397], [7.506, 3.908, 5.067], [1.132, 7.963, 10.303], [5.524, 0.024, 9.795], [3.308, 9.922, 7.285], [0.178, 3.512, 11.639], [5.055, 7.336, 6.122], [0.535, 9.419, 9.836], [9.045, 7.566, 9.229], [6.465, 5.843, 9.848], [8.53, 2.051, 12.25], [9.446, 9.068, 9.647], [1.683, 3.975, 11.202], [1.452, 8.335, 6.381], [1.031, 9.946, 8.381], [2.249, 6.829, 10.006], [6.064, 2.081, 13.077], [5.306, 8.948, 5.899], [1.629, 5.392, 10.401], [1.1, 3.163, 14.684], [5.923, 6.235, 5.257], [10.247, 4.506, 8.567], [1.723, 9.815, 6.96], [6.281, 4.722, 5.828], [6.855, 5.044, 7.318], [4.933, 3.802, 5.9], [8.547, 2.899, 7.236], [9.44, 5.187, 6.163], [0.447, 2.175, 7.83], [0.943, 2.064, 6.26], [4.836, 10.209, 6.857], [4.229, 8.382, 11.578], [9.238, 2.978, 11.146], [2.48, 3.534, 17.163], [7.588, 5.912, 14.583], [0.595, 6.485, 22.87], [0.59, 8.927, 22.931], [9.344, 2.539, 22.508], [2.34, 6.534, 20.911], [4.09, 6.484, 22.868], [2.342, 1.287, 20.927], [2.341, 7.78, 22.5], [2.374, 1.463, 15.142], [9.437, 0.502, 17.415], [9.341, 9.259, 21.118], [1.263, 8.387, 16.321], [5.844, 2.539, 22.509], [5.77, 5.32, 17.238], [5.847, 1.321, 18.761], [8.549, 9.414, 15.634], [4.268, 4.068, 17.77], [5.838, 6.538, 20.91], [3.846, 8.066, 14.826], [0.594, 5.122, 21.393], [2.342, 4.005, 21.112], [7.592, 8.927, 22.933], [0.592, 3.684, 22.927], [7.642, 0.188, 19.317], [9.341, 7.783, 22.501], [7.479, 3.9, 15.119], [4.195, 5.414, 19.232], [6.226, 10.474, 17.222], [10.0, 8.275, 17.868], [4.19, 2.635, 19.1], [9.116, 6.511, 18.616], [4.092, 10.374, 21.409], [0.762, 0.163, 19.298], [9.344, 6.535, 20.914], [0.712, 4.311, 17.619], [7.593, 10.375, 21.411], [5.843, 4.01, 21.114], [7.593, 1.242, 22.886], [2.342, 2.537, 22.509], [0.592, 10.374, 21.41], [9.346, 4.005, 21.11], [7.595, 5.121, 21.39], [0.595, 1.24, 22.886], [4.09, 8.925, 22.929], [9.402, 1.719, 18.932], [4.093, 1.239, 22.884], [1.621, 0.304, 13.743], [1.948, 0.782, 16.949], [6.875, 5.4, 12.442], [0.674, 2.715, 18.913], [5.843, 9.263, 21.122], [7.595, 3.684, 22.924], [5.842, 1.291, 20.927], [5.841, 7.781, 22.5], [4.839, 8.066, 17.712], [8.016, 9.565, 17.573], [6.167, 9.04, 14.937], [4.092, 5.121, 21.392], [2.341, 9.26, 21.118], [7.579, 5.294, 19.155], [9.343, 1.286, 20.928], [4.083, 0.183, 19.157], [7.59, 6.487, 22.864], [5.106, 7.81, 12.791], [2.406, 1.438, 18.876], [0.201, 5.301, 19.249], [7.624, 2.643, 18.662], [4.091, 3.682, 22.925], [7.451, 4.092, 17.177], [4.749, 9.356, 16.2], [5.78, 6.708, 18.743], [9.547, 3.554, 16.861], [9.653, 3.782, 14.76], [0.608, 9.951, 17.443], [8.207, 6.002, 16.641], [8.143, 7.785, 13.661], [0.406, 7.608, 16.992], [5.64, 6.447, 14.636], [0.3, 6.26, 16.972], [7.543, 7.896, 18.673], [5.606, 3.829, 12.202], [4.9, 7.446, 14.109], [5.438, 2.237, 14.998], [0.903, 8.288, 13.176], [1.986, 7.467, 14.732], [9.806, 7.149, 12.796], [5.701, 2.734, 16.984], [3.089, 9.396, 12.104]]}, "structure_after_r2SCAN": {"cell_angstrom": [10.5, 10.5, 28.0], "elements": "O Si O Si O O Si Si O Si O Si O O O O Si O O O O Si Si O O O Si O O O O O Si O O O O Si O O O O Si O O Si Si Si O O O Si O O Si O O O O O O Si Si O O O O O Si Si Si Si O Hf O O Hf O O O Hf Hf O O O Hf O Hf O Hf O O Hf O O O O Hf O O O O O Hf Hf O O Hf Hf O O Hf Hf O Hf O O Hf O O O O O O O O Hf O Hf O Hf O O O O O O Hf O O O Hf Hf Hf O Mg Mg O O B O O O Mg B Mg O Mg Mg O O", "tags": "00111000011111000101011110011001010101110110101111110011011000000000001111222222211212111121222212111111212122222222212111122221112212121111211111111111111111111", "positions_angstrom": [[10.264, 2.8, 5.344], [2.263, 7.018, 6.889], [2.422, 4.51, 12.507], [7.032, 1.257, 12.204], [3.499, 7.133, 10.933], [3.798, 2.827, 8.134], [10.419, 5.594, 7.384], [8.931, 3.667, 5.853], [3.517, 6.931, 5.886], [2.338, 4.326, 14.127], [4.188, 1.04, 9.895], [3.843, 2.634, 9.747], [8.3, 4.177, 10.646], [5.152, 9.155, 10.404], [2.628, 7.058, 8.469], [5.298, 7.05, 7.71], [6.586, 6.3, 8.302], [7.198, 10.418, 13.084], [7.691, 7.498, 8.367], [8.817, 6.746, 10.663], [1.378, 5.684, 6.706], [1.534, 9.714, 12.476], [7.702, 9.3, 14.135], [9.353, 2.156, 9.738], [0.716, 10.294, 11.155], [4.754, 1.205, 6.192], [3.985, 2.627, 6.529], [6.662, 0.814, 10.665], [9.41, 5.593, 13.579], [5.816, 10.239, 8.163], [1.142, 0.468, 5.975], [3.62, 3.318, 14.423], [9.658, 3.0, 8.415], [2.246, 5.676, 14.944], [2.437, 2.69, 5.981], [2.317, 2.874, 10.331], [10.167, 6.987, 8.161], [7.613, 5.59, 10.931], [4.803, 3.595, 10.543], [4.15, 0.756, 14.979], [7.506, 3.908, 5.067], [1.082, 7.981, 10.282], [5.49, 0.096, 9.755], [3.308, 9.922, 7.285], [0.154, 3.528, 11.63], [5.055, 7.336, 6.122], [0.489, 9.436, 9.805], [9.046, 7.572, 9.203], [6.466, 5.82, 9.821], [8.505, 2.032, 12.224], [9.408, 9.084, 9.61], [1.628, 4.057, 11.165], [1.452, 8.335, 6.381], [1.031, 9.946, 8.381], [2.223, 6.866, 9.998], [6.017, 2.276, 12.951], [5.306, 8.948, 5.899], [1.558, 5.44, 10.318], [1.068, 3.324, 14.505], [5.923, 6.235, 5.257], [10.247, 4.506, 8.567], [1.723, 9.815, 6.96], [6.281, 4.722, 5.828], [6.855, 5.044, 7.318], [4.933, 3.802, 5.9], [8.547, 2.899, 7.236], [9.44, 5.187, 6.163], [0.447, 2.175, 7.83], [0.943, 2.064, 6.26], [4.836, 10.209, 6.857], [4.222, 8.47, 11.517], [9.229, 2.958, 11.126], [2.448, 3.822, 16.988], [7.565, 6.112, 14.321], [0.55, 7.008, 22.46], [0.545, 9.45, 22.522], [9.3, 3.062, 22.099], [2.296, 7.057, 20.501], [4.045, 7.007, 22.458], [2.297, 1.81, 20.517], [2.296, 8.303, 22.09], [2.36, 1.606, 14.824], [9.393, 0.975, 16.994], [9.296, 9.782, 20.708], [1.394, 8.87, 16.115], [5.799, 3.062, 22.099], [5.786, 5.757, 16.921], [5.795, 1.752, 18.383], [8.751, 9.846, 15.197], [4.237, 4.531, 17.413], [5.794, 7.061, 20.5], [3.9, 8.107, 14.684], [0.549, 5.644, 20.983], [2.297, 4.528, 20.702], [7.548, 9.45, 22.523], [0.547, 4.206, 22.518], [7.563, 0.597, 18.874], [9.297, 8.306, 22.092], [7.51, 4.132, 14.901], [4.128, 5.906, 18.827], [6.193, 10.966, 16.693], [10.002, 8.745, 17.522], [4.211, 3.166, 18.792], [9.08, 6.987, 18.204], [4.047, 10.896, 20.999], [0.66, 0.749, 18.915], [9.3, 7.058, 20.504], [0.712, 4.801, 17.204], [7.548, 10.898, 21.002], [5.799, 4.532, 20.704], [7.548, 1.764, 22.476], [2.298, 3.06, 22.1], [0.547, 10.896, 21.0], [9.301, 4.528, 20.7], [7.55, 5.644, 20.981], [0.55, 1.763, 22.476], [4.045, 9.448, 22.52], [9.435, 2.211, 18.512], [4.048, 1.762, 22.475], [1.497, 0.385, 13.582], [1.952, 1.193, 16.656], [6.884, 5.467, 12.336], [0.64, 3.278, 18.609], [5.798, 9.786, 20.712], [7.551, 4.207, 22.514], [5.798, 1.814, 20.517], [5.796, 8.304, 22.09], [4.681, 8.553, 17.555], [7.961, 10.044, 17.099], [6.459, 8.83, 15.113], [4.047, 5.644, 20.983], [2.296, 9.782, 20.708], [7.552, 5.785, 18.803], [9.298, 1.809, 20.518], [4.045, 0.71, 18.751], [7.545, 7.009, 22.454], [5.176, 7.967, 12.699], [2.376, 2.062, 18.494], [0.199, 5.831, 18.804], [7.581, 3.085, 18.393], [4.046, 4.205, 22.516], [7.415, 4.47, 16.933], [4.795, 9.551, 15.905], [5.752, 7.162, 18.403], [9.534, 3.911, 16.64], [9.567, 3.89, 14.542], [0.577, 10.419, 17.15], [8.248, 6.332, 16.308], [8.209, 7.949, 13.402], [0.446, 8.107, 16.682], [5.469, 6.282, 14.32], [0.322, 6.768, 16.508], [7.489, 8.35, 18.154], [5.437, 4.052, 12.24], [4.86, 7.41, 13.932], [5.434, 2.321, 14.862], [0.958, 8.307, 13.091], [1.985, 7.588, 14.722], [9.871, 7.221, 12.614], [5.654, 3.14, 16.681], [3.082, 9.498, 12.018]]}, "run_times": ["melt and quench of 2 cells with the learned potential PET-MAD, 64 runs (161 atoms): 2,740 to 5,607 s each on 4 vCPUs (AMD EPYC, Intel Xeon).", "r²SCAN relaxation, 128 runs (161 atoms): 110 to 922 s each on 16 vCPUs (AMD EPYC, Intel Xeon).", "HSE06 single point, 4 runs (161 atoms): 529 to 701 s each on 16 vCPUs (AMD EPYC, Intel Xeon)."]}